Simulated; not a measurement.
{"formula": "Rb2KMn3Br9", "space_group": "R-3m", "property": "electric field gradients and quadrupole couplings", "method": {"name": "r²SCAN+U+rVV10 (U = 1.7 eV on Mn)", "program": "dft", "known_error": "In our tests on 74 crystals, none a known magnet or with a U, 83 quadrupole couplings lay typically 10% from the measured ones, but small ones can be far off, and in four salts with nearly degenerate d orbitals Fe's Mössbauer splittings were mostly 1.6 to 3 times too large."}, "notes": ["The gradients are for atoms at rest. Vzz is the tensor's principal value of largest size. A coupling is the size of eQVzz/h, for the isotope's tabulated quadrupole moment Q (Stone, IAEA, INDC(NDS)-0833, 2021). A site's number counts its element's sites in the structure's order.", "The gradients are those of the magnetic state, whose order, uneven filling of the orbitals or slight distortion can give a site a gradient or an asymmetry that the structure's symmetry forbids. Where it makes a site's atoms differ, the largest is given. An NQR line leaves out the hyperfine field of that order, which would split it.", "The remaining notes are on the crystal's structure and ground state.", "In our tests on five chlorides and bromides, the gap in r²SCAN with a U was up to 1.5 eV too narrow.", "r²SCAN+U+rVV10 can choose the wrong magnetic order, or give one to a crystal that really has none."], "values": {"sites": {"Rb": {"Vzz_1e21_V_per_m2": 0.93, "asymmetry": 0.0, "isotope": "87Rb", "quadrupole_coupling_size_MHz": 3.02, "highest_NQR_line_MHz": 1.51}, "K": {"Vzz_1e21_V_per_m2": 0.35, "asymmetry": 0.0, "isotope": "39K", "quadrupole_coupling_size_MHz": 0.505, "highest_NQR_line_MHz": 0.253}, "Mn1": {"Vzz_1e21_V_per_m2": -0.24, "asymmetry": 0.0, "isotope": "55Mn", "quadrupole_coupling_size_MHz": 1.92, "highest_NQR_line_MHz": 0.576}, "Mn2": {"Vzz_1e21_V_per_m2": -0.17, "asymmetry": 0.0, "isotope": "55Mn", "quadrupole_coupling_size_MHz": 1.36, "highest_NQR_line_MHz": 0.408}, "Br1": {"Vzz_1e21_V_per_m2": 19.8, "asymmetry": 0.1, "Vzz_axis": "towards a neighbouring Mn", "isotope": "79Br", "quadrupole_coupling_size_MHz": 148, "highest_NQR_line_MHz": 73.9}, "Br2": {"Vzz_1e21_V_per_m2": -11.9, "asymmetry": 0.57, "Vzz_axis": "at right angles to c", "isotope": "79Br", "quadrupole_coupling_size_MHz": 88.9, "highest_NQR_line_MHz": 46.8}}}, "structure": {"cell": {"a": 7.448, "c": 28.423}, "sites": [["Rb", "6c", 0, 0, 0.2245], ["K", "3a", 0, 0, 0], ["Mn", "3b", 0, 0, 0.5], ["Mn", "6c", 0, 0, 0.3878], ["Br", "9e", 0.5, 0, 0], ["Br", "18h", 0.1666, 0.8334, 0.5563]], "relaxed_in": "r²SCAN+U+rVV10 (U = 1.7 eV on Mn)", "starting_structure": "a calculated one, made by putting other elements into a structure from the Materials Project or the Crystallography Open Database and relaxing it with the learned potential PET-OMat"}, "ground_state": {"method": "r²SCAN+U+rVV10", "program": "dft", "energy_above_hull_meV_per_atom": 22, "magnetic_order": "antiferromagnetic"}, "notes_on_the_results": {"notes": ["By Löwdin's projections, Br1's p orbital along the axis of Vzz holds 1.79 electrons, and the two across it 1.94 each on average; Br2's p orbital along the axis of Vzz holds 1.94 electrons, and the two across it 1.85 each on average. These counts move charge from anions to cations, so they compare only between sites with like neighbours, and to about 0.03 electron. In our tests an imbalance of under 0.2 electron followed the gradient poorly."]}, "run_times": {"this_property": ["r²SCAN+U+rVV10 single point with electric field gradients (30 atoms, 50 k-points, spin-polarised): 45 s on 16 vCPUs (Intel Xeon).", "r²SCAN+U+rVV10 single point (30 atoms, 50 k-points, spin-polarised): 65 s on 16 vCPUs (Intel Xeon).", "Together these used 29 vCPU-minutes."]}}